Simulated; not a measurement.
{"property": "adsorption energy", "adsorbate": "EtSH", "adsorbate_name": "ethanethiol", "adsorbate_formula": "C2H6S", "surface": "bare α-MoO₃(010)", "series": ["Adsorption of H2S and the thiols, RSH, on bare α-MoO₃(010), changing the group R", "Adsorption of ethyl compounds, EtX, on bare α-MoO₃(010), changing the head group X", "Adsorption of EtSH on bare oxides, changing the oxide"], "definition": "The energy of the slab with one adsorbate, less those of the relaxed clean slab and the free adsorbate, so that a negative one means binding. It has no zero-point, thermal or spin–orbit term.", "method": "Plane-wave PAW DFT, with a dipole correction and Gaussian smearing of 0.01 eV, extrapolated to none. r²SCAN+rVV10 relaxed the slabs at a cutoff of 570 eV with a shifted 2×2 mesh. rev-vdW-DF2, RPBE-D3 and HSE06-D3 are self-consistent single points on those structures, at 510 eV. D3 is the dftd3 library's, with zero damping for RPBE and Becke–Johnson damping for HSE06. The free adsorbate is in a box, at Γ, relaxed from a conformer that the learned potential OrbMol chose. The DFT code's cutoffs are the middle of a smooth edge, and its single points have its search for lower electronic states. The slab's runs have no spin, and that with the adsorbate was tested for a magnetic state. This state may have a partly filled band, so it and the clean slab also had single points with a shifted 4×4 mesh. Those move its energy in r²SCAN+rVV10 only by 0.01 eV (5% of the first value), and the first mesh's values are kept.", "slab": "The slab was cut from the bulk crystal, with one double layer of octahedra, of which the lower Mo and two in three of their O are held. Its cell has 54 O and 18 Mo, and one adsorbate on one side, which is 0.77 per nm².", "search": "The learned potential PET-MAD with D3 proposed poses from 80 starts and 48 further moves. DFT took a few steps in 10 trials, and went on to relax 5. The search was for the whole molecule, and didn't look for its reactions, whose products may lie much lower. Starts were put in contact, so a barrier may lie between the gas and a structure here.", "known_errors": "Against 25 measured energies of small molecules on bare MgO, TiO₂ and ZnO, r²SCAN+rVV10 passed our check. It missed them by 0.12 eV on average (20% of their mean), always binding too strongly, and changes between like cases by 0.08 eV (23%). The other methods' errors in the energies were 9% in rev-vdW-DF2, 17% in RPBE-D3, 24% in HSE06-D3 and 19% in ωB97M-V. None of those adsorbates had S, so this case counts as unchecked. In 76 adsorptions of molecules on silicon and, less often, its oxide and nitride, mostly weak ones, the mean differences from our values corrected to CCSD(T) were 8% (0.05 eV) for r²SCAN+rVV10, 10% for rev-vdW-DF2, 12% for ωB97M-V, 15% for RPBE-D3 and 17% for HSE06-D3. In 70 random cases, two searches that were at least as thorough as this one differed by over 0.05 eV in five (by up to 1.2 eV, or about 50%), and in a sixth only one of them found a minimum with the molecule whole. So a lower structure is missed in a few per cent or more. In 25 cases, 1.3 to 2 times the area moved the energy by 0.02 eV on average (1%), and 0.19 at most. In 27 cases on nine crystalline faces, a slab half as thick again moved it by 0.01 eV on average (1%) and 0.08 at most, but on rutile TiO₂(110) the thickness moved it by up to 0.3 eV (12%).", "notes": ["The face's indices are those of the setting Pbnm. The slab is one sheet, which is too thin for a step that removes Mo."], "doubts": ["Some of these results are doubtful; see the notes after them."], "adsorption_energy_eV": {"r²SCAN+rVV10": -0.27, "rev-vdW-DF2": -0.26, "RPBE-D3": -0.28, "HSE06-D3": -0.24}, "agreement": "The 4 functionals agree on the sign. They span 0.04 eV, or 15% of r²SCAN+rVV10's value.", "in_r²SCAN+rVV10": {"geometry": {"about": "A bond here is a distance within 0.4 Å of the sum of two covalent radii, or 0.3 Å with H.", "binding": "No atom of it is within bonding distance of the surface, and it has no ordinary hydrogen bond.", "pair_that_comes_nearest_to_a_bond_ang": {"adsorbate H to surface O": 2.59}, "height_of_its_lowest_C_over_the_outermost_O_ang": 2.01, "largest_move_in_the_slab_but_for_H_ang": {"O": 0.04}, "shortest_distance_to_its_periodic_images_ang": 7.21}, "parts_of_the_energy_eV": {"straining_the_slab": 0.01, "straining_the_adsorbate": 0.0, "joining_the_two_in_those_shapes": -0.28}, "rVV10's_term_within_the_whole_eV": -0.19, "bader_charges_e": {"net_on_the_adsorbate's_atoms": 0.13}, "dipole_of_the_free_adsorbate_debye": 1.72, "shift_of_the_vacuum_level_on_adsorption_eV": -0.22, "other_relaxed_structures": [{"binding": "Its S is bonded to 1 O of the surface.", "closest_bonds": ["adsorbate S (which had bonds to 1 C and 1 H) to surface O (which had bonds to 1 Mo), 1.55 Å"], "energy_from_the_same_zero_eV": 0.34}], "structure": {"about": "In Å, from the slab's nearest atom, with z along the outward normal.", "cell_ang": [[11.036, 0.0, 0.0], [0.0, 11.71, 0.0], [0.0, 0.0, 27.0]], "adsorbate": ["C -1.97 2.06 2.01", "C -1.08 1.12 2.79", "S 0.64 1.68 2.93", "H -3.01 1.71 2.03", "H -1.94 3.07 2.42", "H -1.65 2.12 0.97", "H -1.42 1.02 3.83", "H -1.08 0.12 2.35", "H 0.84 1.89 1.62"], "nearest_atoms_of_the_slab": ["O 0.00 0.00 0.00", "O 0.04 3.95 0.00", "O -3.67 0.00 0.00", "O -3.68 3.94 0.01", "O 0.01 1.92 -1.86", "O -3.67 1.92 -1.86", "O -1.83 3.80 -2.18", "Mo 0.01 0.18 -1.66", "Mo 0.01 4.09 -1.66", "O 3.68 0.03 0.00", "Mo -3.67 0.18 -1.66", "O 3.68 3.92 0.00", "Mo -3.67 4.09 -1.65", "O -1.83 -0.11 -2.20"]}}, "orbital_levels_from_the_vacuum_eV": {"about": "A thin slab's edges differ from a thick crystal's, and may be those of either face. An empty level within 1.2 eV of the vacuum is left out.", "r²SCAN+rVV10": {"clean_slab_over_the_whole_zone": {"highest_filled": -8.9, "lowest_empty": -6.58}, "free_adsorbate": {"highest_filled": -5.78}, "clean_slab_on_the_mesh": {"highest_filled": -9.01, "lowest_empty": -6.4}, "with_the_adsorbate_on_the_mesh": {"highest_filled": -6.23, "lowest_empty": -6.2, "shares_of_those_on_the_adsorbate": [0.95, 0.03]}}, "HSE06": {"clean_slab_over_the_whole_zone": {"highest_filled": -9.62, "lowest_empty": -6.35}, "free_adsorbate": {"highest_filled": -6.4}, "clean_slab_on_the_mesh": {"highest_filled": -9.74, "lowest_empty": -6.15}, "with_the_adsorbate_on_the_mesh": {"highest_filled": -6.5, "lowest_empty": -6.31, "shares_of_those_on_the_adsorbate": [0.99, 0.0]}}}, "notes_on_the_results": {"doubts": ["With the adsorbate the slab has little or no gap in r²SCAN+rVV10, so the energy may depend more than usual on the cell, the mesh and the functional."]}, "runs_below": "They are those on the slab with its adsorbate, and any that ran out of memory. The references' had like inputs, and are left out with their warnings. The first steps were stopped after six on purpose, which the DFT code can call a failure.", "run_times": ["search for poses with the learned potential PET-MAD-S 1.6.0 and D3 (81 atoms): 923 s on 16 vCPUs (Intel Xeon).", "r²SCAN+rVV10 first steps from several poses in the DFT code, 3 runs (81 atoms): 538 to 614 s each on 8 vCPUs (AMD EPYC, Intel Xeon).", "r²SCAN+rVV10 relaxation, 6 runs (81 atoms): 81 to 1,204 s each on 8 vCPUs (AMD EPYC, Intel Xeon).", "r²SCAN+rVV10 single point, 4 runs (81 atoms): 837 to 3,644 s each on 8 vCPUs (AMD EPYC, Intel Xeon).", "rev-vdW-DF2 and RPBE single points (81 atoms): 199 s on 8 vCPUs (Intel Xeon).", "run in the DFT code that needed more memory: 1,412 s on 8 vCPUs (Intel Xeon).", "HSE06 single point (81 atoms): 838 s on 16 vCPUs (Intel Xeon).", "r²SCAN+rVV10 single point (81 atoms): 629 s on 16 vCPUs (Intel Xeon)."]}